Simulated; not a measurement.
{"formula": "NaZnInCl4", "space_group": "P2_1/m", "property": "band gap", "method": {"name": "HSE06, without phonons or spin–orbit coupling, but for the values that name the coupling", "program": "dft"}, "notes": ["HSE06's band edges were sought on its k-mesh, at points where the ground state's bands lie at or near their edges, and where its own levels pointed to a narrower gap. So a place that symmetry doesn't fix is usually taken from those bands, and is only rough.", "Coordinates of k are in the reciprocal axes of the conventional cell."], "values": {"band_gap_eV": 4.4, "gap_type": "indirect", "valence_top_at": "near k = (0, 0.38, 0.49)", "conduction_bottom_at": "near k = (0.5, 0.39, 0)", "least_direct_gap_eV": 4.66, "least_direct_gap_at": "zone-boundary point k = (0, 0, 0.5)", "band_gap_with_spin_orbit_eV": 4.37}, "structure": {"cell": {"a": 6.573, "b": 6.857, "c": 8.42, "beta": 108.07}, "sites": [["Na", "2e", 0.2227, 0.25, 0.0588], ["Zn", "2e", 0.7733, 0.25, 0.1796], ["In", "2e", 0.2468, 0.25, 0.5695], ["Cl", "2e", 0.5497, 0.25, 0.9153], ["Cl", "2e", 0.5835, 0.25, 0.3605], ["Cl", "4f", -0.0029, 0.4948, 0.7794]], "relaxed_in": "r²SCAN+rVV10", "starting_structure": "a calculated one from the Alexandria database"}, "ground_state": {"method": "r²SCAN+rVV10", "program": "dft", "energy_above_hull_meV_per_atom": 26, "band_gap_eV": 3.79, "magnetic_order": "none"}, "notes_on_the_results": {"notes": ["The gap with spin–orbit coupling is HSE06's, less the 0.03 eV that the coupling takes from the gap in r²SCAN on this structure."], "on_the_method": {"known_error": "In our tests on ten ionic halides to which it gave 4 to 6 eV, HSE06 was 1.1 to 2.6 eV narrower than the measured band gap."}}, "run_times": {"this_property": ["HSE06 single point with band energies (14 atoms, 20 k-points, bands at 9 k-points): 25 s on 16 vCPUs (Intel Xeon).", "r²SCAN single point (14 atoms, 24 k-points): 9 s on 4 vCPUs (Intel Xeon).", "r²SCAN single point (14 atoms, 120 k-points): 9 s on 16 vCPUs (Intel Xeon).", "r²SCAN single point with band energies, 2 runs (14 atoms, 24 k-points): 12 s (bands at 58 k-points) and 16 s (bands at 86 k-points) on 16 vCPUs (Intel Xeon).", "r²SCAN single point with band energies (14 atoms, 24 k-points, bands at 37 k-points): 27 s on 4 vCPUs (Intel Xeon).", "r²SCAN+SOC single point with band energies (14 atoms, 24 k-points, with a search for the band edges over many further k-points): 44 s on 16 vCPUs (Intel Xeon).", "Together these used 31 vCPU-minutes.", "Of these, the runs added for a study of the band edges with spin–orbit coupling (methods run: r²SCAN, r²SCAN+SOC) used 24 vCPU-minutes.", "A calculation may also rest on runs that weren't added for it."]}}